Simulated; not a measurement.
{"material": "amorphous Hf₅₆Al₄₄ oxide", "family": "amorphous high-κ oxides", "design": {"base": "Hf", "second": "Al", "second_percent": 44, "third": null, "third_percent": 0, "fourth": null, "fourth_percent": 0, "nitrogen": 0}, "nominal_atomic_percent": {"Al": 15.83, "Hf": 20.14, "O": 64.03}, "method": "One cell of this glass, which learned potentials quenched from the melt and DFT then relaxed. One cell's values scatter about the glass's. Springs kept the hot anions from pairing. So fast a quench leaves more disorder than a real glass has, and the composition may really crystallise or unmix. VASP then calculated the cells in r²SCAN+rVV10 at one k-point, without spin. A cell counts as relaxed if no force is over 0.15 eV/Å. A learned potential proposes how the ions follow a strain or a field, and directions in which it slides are pinned. That can leave one cell's modulus a fifth too high. The moduli are Voigt's averages, an upper bound. Neighbours are counted within 1.32 times the cation's usual distance to its three nearest anions, and their means are over the cations. The mean bond length averages each kind of bond's median. The formation energy is from the elements' crystals and molecules, whose runs had their own cutoff and k-meshes, with no correction. The electrons' responses are plain r²SCAN's. The spectrum is of independent electrons on a finer mesh, with the empty bands raised by HSE06's shift. Tauc's line is fitted where α is 30,000 to 200,000 per cm, and no gap is given where it ends well below the cells' lowest transitions. The index is at 633 nm, from ε∞ in a finite field, with that spectrum's dispersion.", "check_against_measurements": {"summary": "Against measurements on dense films and bulk glasses of oxides and oxynitrides, this method's mean error, and its root-mean-square error in a change, were: density 1% low and 5% (45 cases); Young's modulus 18% low and 21% (29 cases); index 1% high and 3% (34 cases); dielectric constant κ 3% low and 37% (76 cases); Tauc gap 13% low and 23% (31 cases, and 1 with no value). Over amorphous materials of all sorts, they were 1% high and 2% for 50 bond lengths, and 1% high and 13% for 53 coordination numbers. No formation energy or thermal conductivity was compared.", "properties": {"density": {"bar": "met", "least_change_taken_as_resolved": "12%"}, "Young's modulus": {"bar": "missed, with an error in a change of 21% (23% among films), against a bar of 11% and 64% for predicting no change", "least_change_taken_as_resolved": "26%"}, "refractive index": {"bar": "missed, with an error in a change of 4.1% among films, against a bar of 3.5% and 19% for predicting no change", "least_change_taken_as_resolved": "7%"}, "dielectric constant κ": {"bar": "missed, with an error in a change of 37% (45% among films), against a bar of 15% and 90% for predicting no change", "least_change_taken_as_resolved": "57%"}, "Tauc gap": {"bar": "missed, with an error in a change of 23%, against a bar of 9% and 39% for predicting no change", "least_change_taken_as_resolved": "26%"}, "mean bond length": {"bar": "missed, with an error in a change of 2.7% among films, against a bar of 2% and 22% for predicting no change", "least_change_taken_as_resolved": "4%"}, "mean coordination number": {"bar": "missed, with an error in a change of 13% (15% among films), against a bar of 10% and 69% for predicting no change", "least_change_taken_as_resolved": "17%"}}}, "atoms_in_the_cell": {"Al": 16, "Hf": 20, "O": 64}, "density_g_per_cm3": 7.103, "youngs_modulus_gpa": 156.932, "mean_coordination": 5.556, "mean_bond_length_angstrom": 1.985, "formation_energy_ev_per_atom": -3.521, "bulk_modulus_gpa": 134.16, "shear_modulus_gpa": 60.125, "failures": [], "structure_from_the_learned_potential": {"cubic_cell_side_angstrom": 10.562, "positions_angstrom": {"Al": [[0.954, 1.951, 2.748], [1.156, 3.899, 5.722], [2.302, 5.553, 8.161], [2.696, 5.876, 3.513], [8.026, 9.944, 4.329], [6.579, 2.556, 5.073], [5.533, 4.834, 8.928], [4.183, 3.153, 7.06], [9.371, 2.318, 5.155], [2.227, 1.08, 6.856], [0.123, 10.38, 1.404], [4.401, 0.002, 8.277], [2.285, 1.631, 10.428], [6.096, 5.211, 5.855], [7.599, 0.527, 7.241], [9.097, 8.604, 7.017]], "Hf": [[10.21, 2.188, 8.173], [8.216, 5.15, 3.685], [4.436, 10.455, 5.197], [5.56, 2.223, 10.269], [0.745, 6.902, 5.936], [5.359, 4.441, 1.76], [2.504, 8.786, 2.615], [10.138, 7.362, 2.87], [2.171, 9.091, 9.648], [8.733, 5.117, 7.438], [4.508, 7.428, 7.457], [7.62, 10.346, 9.968], [5.273, 7.967, 0.207], [1.966, 4.608, 0.961], [5.817, 7.367, 3.498], [9.357, 7.91, 10.19], [0.452, 10.122, 4.959], [8.143, 2.088, 1.99], [5.647, 0.161, 2.456], [8.818, 4.755, 0.101]], "O": [[0.834, 5.218, 7.205], [5.83, 0.141, 0.432], [8.819, 6.183, 9.22], [7.177, 8.396, 10.503], [1.276, 2.348, 9.195], [4.134, 3.698, 0.284], [5.344, 3.609, 5.763], [6.187, 9.361, 4.314], [2.473, 10.392, 8.134], [5.103, 6.564, 9.237], [5.889, 2.34, 1.906], [2.037, 2.476, 1.451], [9.281, 6.56, 1.187], [0.604, 8.644, 1.656], [3.908, 4.93, 7.663], [10.051, 1.525, 1.808], [7.828, 4.852, 5.599], [8.534, 8.899, 8.595], [1.45, 6.181, 2.278], [1.996, 5.355, 5.017], [9.059, 3.696, 8.882], [6.691, 5.287, 7.618], [9.284, 9.869, 0.461], [9.969, 3.45, 6.416], [4.276, 8.901, 9.117], [3.683, 7.36, 3.547], [0.016, 4.194, 0.739], [4.174, 1.255, 6.869], [8.835, 0.813, 8.478], [0.583, 8.042, 9.373], [3.869, 1.166, 9.761], [1.264, 8.11, 4.246], [3.788, 10.252, 3.207], [7.698, 1.82, 0.072], [7.634, 0.287, 2.764], [1.157, 0.139, 2.989], [5.348, 3.075, 8.454], [1.483, 0.073, 0.219], [9.457, 8.944, 3.938], [0.22, 8.851, 6.508], [2.524, 7.206, 7.346], [8.012, 9.724, 6.171], [9.381, 0.689, 4.582], [2.419, 0.056, 5.381], [3.195, 8.409, 0.781], [2.403, 2.902, 6.541], [6.539, 4.354, 10.398], [0.518, 2.847, 4.236], [5.486, 6.404, 1.519], [7.726, 1.947, 6.257], [3.49, 4.64, 2.574], [6.088, 5.169, 3.759], [7.841, 7.069, 3.323], [7.967, 4.182, 1.897], [8.049, 2.915, 4.005], [10.062, 5.903, 4.299], [5.409, 6.826, 5.713], [5.582, 8.757, 2.055], [9.332, 6.895, 6.653], [6.257, 0.332, 8.395], [5.596, 1.305, 4.378], [2.174, 5.552, 9.86], [4.743, 9.3, 6.77], [0.424, 1.06, 6.616]]}}, "structure_relaxed_by_dft": {"cubic_cell_side_angstrom": 10.552, "positions_angstrom": {"Al": [[0.958, 1.951, 2.744], [1.151, 3.91, 5.713], [2.294, 5.558, 8.155], [2.703, 5.864, 3.51], [8.015, 9.93, 4.32], [6.584, 2.562, 5.079], [5.513, 4.831, 8.927], [4.174, 3.159, 7.046], [9.377, 2.31, 5.153], [2.22, 1.082, 6.841], [0.129, 10.363, 1.392], [4.394, 10.551, 8.26], [2.281, 1.614, 10.408], [6.081, 5.212, 5.835], [7.595, 0.528, 7.242], [9.089, 8.597, 7.01]], "Hf": [[10.199, 2.193, 8.155], [8.213, 5.138, 3.684], [4.436, 10.447, 5.196], [5.564, 2.215, 10.247], [0.749, 6.908, 5.936], [5.363, 4.432, 1.761], [2.501, 8.771, 2.611], [10.126, 7.348, 2.869], [2.17, 9.063, 9.618], [8.711, 5.115, 7.428], [4.522, 7.41, 7.466], [7.615, 10.334, 9.966], [5.263, 7.972, 0.223], [1.978, 4.594, 0.958], [5.818, 7.363, 3.498], [9.323, 7.889, 10.18], [0.452, 10.116, 4.943], [8.138, 2.076, 1.999], [5.629, 0.173, 2.453], [8.805, 4.742, 0.099]], "O": [[0.83, 5.222, 7.199], [5.823, 0.132, 0.426], [8.794, 6.172, 9.208], [7.177, 8.381, 10.502], [1.28, 2.352, 9.179], [4.127, 3.714, 0.273], [5.337, 3.607, 5.754], [6.182, 9.353, 4.322], [2.467, 10.388, 8.123], [5.086, 6.551, 9.259], [5.887, 2.335, 1.894], [2.041, 2.465, 1.44], [9.265, 6.542, 1.189], [0.604, 8.633, 1.665], [3.901, 4.94, 7.653], [10.047, 1.512, 1.805], [7.809, 4.834, 5.595], [8.508, 8.895, 8.583], [1.455, 6.175, 2.28], [1.999, 5.36, 5.017], [9.049, 3.693, 8.869], [6.661, 5.307, 7.609], [9.276, 9.852, 0.462], [9.959, 3.46, 6.407], [4.286, 8.893, 9.106], [3.686, 7.348, 3.535], [0.02, 4.183, 0.748], [4.17, 1.259, 6.862], [8.837, 0.812, 8.478], [0.558, 8.046, 9.35], [3.869, 1.16, 9.752], [1.266, 8.098, 4.243], [3.787, 10.234, 3.213], [7.693, 1.816, 0.08], [7.619, 0.273, 2.756], [1.169, 0.136, 2.978], [5.33, 3.077, 8.442], [1.477, 0.058, 0.202], [9.448, 8.929, 3.937], [0.216, 8.851, 6.5], [2.528, 7.215, 7.357], [8.008, 9.724, 6.165], [9.367, 0.689, 4.562], [2.415, 0.051, 5.377], [3.193, 8.403, 0.773], [2.397, 2.906, 6.535], [6.529, 4.336, 10.388], [0.521, 2.845, 4.233], [5.493, 6.399, 1.526], [7.734, 1.95, 6.262], [3.494, 4.626, 2.578], [6.084, 5.162, 3.765], [7.84, 7.058, 3.325], [7.956, 4.168, 1.896], [8.047, 2.908, 4.002], [10.054, 5.883, 4.302], [5.408, 6.834, 5.698], [5.59, 8.755, 2.062], [9.321, 6.889, 6.646], [6.246, 0.351, 8.393], [5.606, 1.307, 4.377], [2.165, 5.563, 9.854], [4.733, 9.286, 6.77], [0.413, 1.071, 6.587]]}}, "run_times": ["melt and quench on the learned potential PET-MAD-S 1.6, 6 runs (100 to 103 atoms): 4,019 to 4,903 s each on 4 vCPUs (Intel Xeon).", "r²SCAN+rVV10 relaxation in VASP, 6 runs (100 to 103 atoms): 232 to 485 s each on 16 vCPUs (AMD EPYC, Intel Xeon).", "r²SCAN response to a field in VASP, 4 runs (100 to 103 atoms): 766 to 1,653 s each on 16 vCPUs (AMD EPYC, Intel Xeon).", "r²SCAN+rVV10 force constants in VASP, 4 runs (100 to 103 atoms): 515 to 827 s each on 16 vCPUs (AMD EPYC, Intel Xeon).", "r²SCAN+rVV10 elastic constants in VASP, 6 runs (100 to 103 atoms): 650 to 1,843 s each on 16 vCPUs (AMD EPYC, Intel Xeon).", "HSE06 levels in VASP, 4 runs (100 to 103 atoms): 132 to 432 s each on 16 vCPUs (AMD EPYC, Intel Xeon).", "r²SCAN optical spectrum in VASP, 4 runs (100 to 103 atoms): 606 to 809 s each on 16 vCPUs (AMD EPYC)."]}